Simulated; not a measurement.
{"material": "amorphous As₇S₆₉Se₂₄", "nominal_atomic_percent": {"As": 7.0, "S": 69.0, "Se": 24.0}, "how_its_cells_were_made": "A learned potential (a NEP) cooled 6 melts of about 100 atoms (starting temperature 1200 K) at 0.7 K/ps, under 0.3 GPa, and another, PET-MAD, annealed them. VASP, in r²SCAN+rVV10 without spin, then relaxed each glass's atoms and volume at 0 K. The melts were cooled under a load, which was chosen to bring six trial glasses near their measured densities. So fast a quench leaves more disorder than a real glass has, and the composition may really crystallise or unmix.", "cell": "Number 6 of 6. One cell's values scatter about the glass's.", "atoms_in_the_cell": {"As": 8, "S": 70, "Se": 24}, "structure": {"method": "A learned potential's quench, last relaxed in r²SCAN+rVV10 by our DFT code.", "cubic_cell_side_angstrom": 14.197, "positions_angstrom": {"As": [[3.1, 9.56, 3.18], [4.16, 0.31, 5.39], [11.07, 10.75, 8.29], [4.49, 6.74, 4.62], [7.79, 2.08, 0.47], [3.52, 2.93, 7.65], [11.34, 5.51, 12.14], [5.2, 5.8, 0.57]], "S": [[9.89, 10.52, 6.35], [0.51, 4.5, 11.31], [14.11, 1.94, 3.73], [4.53, 1.27, 13.32], [5.5, 0.05, 7.27], [9.0, 13.61, 3.87], [0.98, 12.17, 6.55], [1.51, 6.23, 11.97], [0.54, 11.97, 13.25], [8.7, 10.41, 1.72], [2.11, 8.18, 0.28], [2.22, 13.18, 7.78], [11.87, 3.37, 1.65], [5.41, 4.42, 12.96], [8.84, 5.26, 0.63], [4.23, 10.74, 11.74], [11.28, 10.96, 4.91], [13.11, 2.49, 6.97], [0.69, 7.52, 1.62], [10.07, 0.86, 2.86], [5.65, 11.76, 10.67], [4.38, 3.92, 3.09], [10.17, 8.28, 13.31], [8.74, 2.39, 2.58], [2.77, 2.09, 5.73], [9.92, 2.96, 6.01], [0.45, 9.89, 8.74], [11.29, 3.25, 7.53], [1.04, 0.62, 8.51], [5.15, 4.37, 6.91], [3.81, 3.09, 12.83], [3.74, 11.73, 3.46], [6.47, 4.51, 9.99], [12.06, 7.54, 12.86], [2.05, 13.25, 12.87], [10.98, 1.67, 11.61], [8.51, 7.27, 6.64], [1.56, 5.99, 2.72], [12.24, 13.18, 9.89], [2.03, 1.29, 10.15], [14.14, 9.21, 5.27], [7.2, 10.54, 0.39], [5.94, 1.35, 4.4], [4.93, 1.82, 2.61], [9.88, 5.75, 9.17], [13.45, 11.0, 2.07], [11.85, 6.38, 3.29], [10.97, 0.89, 13.55], [9.54, 13.87, 5.86], [8.96, 3.69, 13.52], [12.22, 9.17, 4.56], [9.03, 0.34, 13.88], [9.12, 8.87, 11.7], [1.44, 7.61, 10.54], [9.86, 7.04, 3.23], [12.01, 12.82, 7.92], [6.11, 4.72, 2.36], [2.17, 6.68, 4.56], [8.7, 1.4, 6.58], [6.72, 13.14, 11.81], [2.84, 10.0, 0.98], [3.31, 0.75, 2.48], [5.04, 8.42, 3.22], [11.75, 4.34, 3.44], [4.8, 10.83, 7.81], [12.06, 10.18, 0.79], [4.39, 7.65, 6.71], [6.74, 3.81, 8.08], [10.1, 7.41, 7.87], [9.11, 11.3, 9.33]], "Se": [[11.98, 5.35, 9.82], [0.08, 8.23, 7.22], [1.0, 0.86, 12.06], [4.9, 8.69, 12.26], [10.27, 0.01, 10.4], [4.73, 7.62, 10.15], [13.74, 9.02, 10.48], [14.03, 12.85, 1.04], [6.23, 12.22, 6.78], [1.05, 12.89, 4.42], [13.25, 14.11, 4.06], [14.01, 2.54, 1.65], [1.71, 4.59, 7.95], [7.34, 6.74, 14.09], [6.16, 12.48, 0.94], [9.59, 11.09, 11.46], [5.82, 0.9, 11.46], [3.43, 9.64, 6.57], [8.84, 5.97, 4.85], [5.88, 12.05, 3.22], [13.24, 4.2, 12.91], [6.88, 6.7, 9.94], [10.37, 11.61, 0.79], [0.19, 4.2, 6.25]]}}, "density": {"method": "The volume that VASP's r²SCAN+rVV10 gave after the learned potential's quench.", "known_error": "It was about 4% under the measured density in 32 chalcogenide glasses and films.", "g_per_cm3": 2.75}, "thermal_conductivity": {"method": "Calculated by the harmonic theory of Allen and Feldman, in r²SCAN+rVV10 without spin, by our plane-wave PAW DFT code. That relaxed the cell's atoms again at its volume, to 0.003 eV/Å, and found its force constants by perturbation theory, at 300 eV and Γ. They were interpolated to 4×4×4 wavevectors, with the long-ranged forces of the Born charges. A mode's diffusivity sums its couplings to the others by the heat flux, and we gave that sum's delta function a Gaussian's standard deviation of 0.53 meV, which is four spacings of the lower half of the modes. The modes have Bose–Einstein statistics, and the structure is frozen at every temperature. Anharmonicity, the long free paths of sound waves, any electrons' heat and a film's interfaces are left out.", "known_error": "It usually reads low, and it failed its check on changes. For about 35 chalcogenide glasses and films at room temperature, it gave a median of about 0.75 of the measured value, and 0.6 to 1.15 for eight in ten. Most bulk selenides read about 0.7, as did Ge₂Sb₂Te₅, the best-measured film, while one laboratory's films and two Te-rich glasses mostly read high. It followed the changes among bulk Ge–Ga–Se glasses, but among like tellurides it did worse than assuming none. Other temperatures are unchecked, and many such glasses soften or crystallise below 600 K.", "cautions": ["Some of these results are doubtful; see the notes after them."], "at_300_k_w_per_m_k": 0.148, "along_x_y_and_z_at_300_k_w_per_m_k": [0.111, 0.172, 0.163], "by_temperature_w_per_m_k": {"100 K": 0.135, "150 K": 0.142, "200 K": 0.146, "250 K": 0.147, "300 K": 0.148, "400 K": 0.15, "500 K": 0.15, "600 K": 0.15}, "notes_on_the_results": {"cautions": ["In this cell, some interpolated modes away from Γ are imaginary, and are left out."]}}, "dielectric_response": {"method": "Perturbation theory in r²SCAN+rVV10 by our DFT code, on one shifted k-point, with the ions' part from the harmonic modes at Γ. One soft mode can dominate that part in a cell.", "known_error": "These weren't checked against measurements, and defect levels in a quenched cell's gap can inflate them. In 99 chalcogenide cells the electronic constant was a median 6% above that of a method in VASP, and the static one 9%.", "electronic_dielectric_constant": 5.41, "static_dielectric_constant": 6.12, "mean_born_charges_e": {"As": 1.58, "S": -0.19, "Se": 0.04}}, "run_times": ["r²SCAN+rVV10 relaxation, perturbation theory with a field and Allen–Feldman sums in our DFT code (102 atoms): 702 s on 16 vCPUs (AMD EPYC)."]}